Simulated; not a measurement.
{"material": "amorphous Mo₇₄Al₂₆", "family": "amorphous metals", "design": {"base": "Mo", "second": "Al", "second_percent": 26, "third": null, "third_percent": 0, "fourth": null, "fourth_percent": 0}, "nominal_atomic_percent": {"Al": 26.0, "Mo": 74.0}, "method": "One cell of this glass, which learned potentials quenched from the melt and DFT then relaxed. One cell's values scatter about the glass's. So fast a quench leaves more disorder than a real glass has, and the composition may really crystallise or unmix. VASP then calculated the cells in r²SCAN at one k-point, without spin. A cell counts as relaxed if no force is over 0.15 eV/Å. For the moduli, our DFT code relaxed the atoms of this cell further, to a tolerance of 0.01 eV/Å, in r²SCAN at one k-point, at VASP's volume and with spin treated as in VASP. No atom moved by more than 0.08 Å. Our DFT code then relaxed the atoms again under each of six strains, at ±1%. A cell gives no moduli if an atom then moves by over 0.15 Å. One k-point is coarse for a metal, so a finer mesh could move the moduli either way. The moduli are Voigt's averages, an upper bound. Neighbours are counted within the mean of their solid-angle shells, and their means are over the atoms. The mean bond length averages each kind of bond's median. The formation energy is from the elements' crystals and molecules, whose runs had their own cutoff and k-meshes, with no correction.", "check_against_measurements": {"summary": "Against measurements on amorphous metals, this method's mean error, and its root-mean-square error in a change, were: density 3% high and 9% (31 cases); Young's modulus 9% low and 17% (58 cases, and 2 with no value). Over amorphous materials of all sorts, they were 1% high and 2% for 50 bond lengths, and 1% high and 13% for 53 coordination numbers. No formation energy or thermal conductivity was compared. Magnetisations were compared almost only for alloys rich in Fe, Co and Ni. The spins start parallel, so a dilute alloy can keep a moment here and really be no ferromagnet, as Co₄₅Y₅₅ did, with 0.12 T. Moduli for which DFT relaxed the atoms under strain, as here, weren't compared with measurements. In those that were, a learned potential proposed how the atoms shift, which relaxes them less fully, and so gives stiffer values. So this record's method is probably further below measured moduli, on average, than that comparison shows.", "properties": {"density": {"bar": "missed, with an error in a change of 9%, against a bar of 5.5% and 80% for predicting no change", "least_change_taken_as_resolved": "10%"}, "Young's modulus": {"bar": "unchecked", "least_change_taken_as_resolved": "22%"}}}, "atoms_in_the_cell": {"Al": 26, "Mo": 74}, "density_g_per_cm3": 8.217, "youngs_modulus_gpa": 142.113, "mean_coordination": 12.68, "mean_bond_length_angstrom": 2.835, "formation_energy_ev_per_atom": 0.12, "bulk_modulus_gpa": 200.114, "shear_modulus_gpa": 51.429, "failures": [], "structure_from_the_learned_potential": {"cubic_cell_side_angstrom": 11.652, "positions_angstrom": {"Al": [[5.739, 10.286, 9.741], [1.365, 6.095, 6.22], [1.008, 2.697, 10.541], [9.707, 11.244, 3.621], [2.953, 3.714, 0.475], [6.681, 1.466, 1.47], [7.474, 3.685, 10.998], [4.971, 7.182, 9.503], [0.226, 4.026, 5.09], [2.895, 0.133, 10.909], [0.992, 9.802, 0.057], [8.685, 3.397, 2.065], [8.627, 7.89, 1.089], [5.927, 6.504, 4.099], [5.303, 6.948, 6.736], [5.281, 11.138, 3.175], [0.729, 1.695, 6.0], [0.702, 8.303, 4.205], [11.24, 3.118, 1.045], [1.686, 8.881, 6.594], [9.39, 0.25, 8.881], [11.445, 4.923, 10.082], [5.608, 2.769, 8.147], [1.366, 7.464, 10.711], [8.017, 7.895, 5.56], [10.722, 8.683, 6.371]], "Mo": [[7.025, 8.581, 3.02], [10.509, 4.779, 7.151], [5.114, 4.581, 10.38], [3.911, 1.434, 1.437], [2.782, 3.993, 5.063], [1.869, 9.873, 9.111], [11.172, 7.493, 1.887], [10.787, 4.764, 2.905], [11.43, 0.303, 10.511], [1.345, 5.873, 3.595], [3.845, 5.251, 2.685], [9.687, 8.705, 3.557], [1.074, 5.43, 0.851], [3.445, 2.659, 9.596], [3.359, 7.21, 4.835], [9.33, 3.426, 5.089], [6.667, 3.982, 3.635], [3.884, 6.393, 0.313], [5.399, 10.916, 0.552], [4.281, 9.445, 7.425], [8.368, 9.543, 10.284], [3.518, 2.168, 6.624], [8.751, 10.115, 7.122], [9.45, 0.894, 6.182], [2.988, 9.843, 4.37], [1.688, 3.126, 2.778], [9.562, 5.315, 0.466], [10.452, 6.44, 5.054], [2.452, 0.822, 3.88], [7.428, 10.802, 4.994], [2.435, 5.182, 9.995], [2.441, 11.346, 6.516], [10.333, 7.373, 10.819], [5.229, 4.465, 5.656], [5.047, 0.204, 5.711], [6.687, 5.962, 1.413], [3.02, 10.557, 1.695], [9.625, 0.969, 1.337], [10.124, 10.151, 0.684], [9.805, 2.562, 10.576], [9.111, 7.391, 8.113], [1.639, 1.099, 8.584], [4.178, 0.281, 8.485], [5.631, 1.49, 10.55], [4.616, 8.243, 2.355], [11.05, 1.845, 3.501], [2.18, 7.921, 1.928], [7.937, 0.576, 10.929], [1.436, 3.835, 7.812], [0.992, 0.797, 1.196], [2.7, 7.235, 8.277], [4.662, 2.319, 3.774], [7.517, 6.693, 10.525], [6.859, 2.177, 5.925], [6.222, 8.478, 0.009], [0.476, 10.449, 2.613], [5.452, 3.768, 1.231], [8.194, 2.626, 8.3], [7.793, 10.596, 1.773], [9.086, 5.059, 9.171], [11.529, 11.173, 7.574], [10.888, 9.43, 9.361], [0.166, 10.84, 5.119], [6.926, 0.082, 7.888], [10.89, 2.385, 8.239], [6.88, 8.518, 8.134], [8.544, 6.079, 3.313], [7.839, 5.219, 6.131], [7.9, 1.423, 3.761], [5.511, 9.066, 5.138], [0.03, 6.962, 8.295], [3.564, 9.006, 11.026], [6.604, 5.253, 8.393], [3.85, 4.923, 7.74]]}}, "structure_relaxed_by_dft": {"cubic_cell_side_angstrom": 11.639, "positions_angstrom": {"Al": [[5.821, 10.297, 9.706], [1.431, 6.042, 6.262], [0.938, 2.701, 10.399], [9.692, 11.257, 3.564], [2.723, 3.669, 0.474], [6.659, 1.528, 1.551], [7.49, 3.669, 11.071], [4.989, 7.201, 9.486], [0.251, 3.986, 5.201], [2.916, 0.073, 10.862], [1.007, 9.817, 0.021], [8.794, 3.346, 1.996], [8.576, 7.892, 1.082], [5.921, 6.442, 4.07], [5.19, 6.94, 6.705], [5.267, 11.154, 3.149], [0.795, 1.649, 5.969], [0.627, 8.322, 4.16], [11.337, 3.271, 1.031], [1.62, 8.837, 6.541], [9.301, 0.257, 8.883], [11.438, 4.96, 10.178], [5.608, 2.77, 8.165], [1.396, 7.498, 10.711], [7.992, 7.875, 5.563], [10.672, 8.683, 6.314]], "Mo": [[7.032, 8.556, 3.025], [10.528, 4.806, 7.262], [5.12, 4.598, 10.337], [3.869, 1.415, 1.405], [2.825, 3.978, 5.096], [1.864, 9.833, 9.049], [11.116, 7.509, 1.891], [10.787, 4.767, 2.988], [11.51, 0.238, 10.36], [1.331, 5.87, 3.654], [3.837, 5.24, 2.669], [9.623, 8.726, 3.537], [1.064, 5.583, 0.962], [3.475, 2.662, 9.696], [3.342, 7.281, 4.715], [9.345, 3.358, 5.192], [6.717, 3.919, 3.56], [3.846, 6.348, 0.292], [5.43, 10.969, 0.528], [4.245, 9.428, 7.496], [8.321, 9.499, 10.322], [3.531, 2.14, 6.669], [8.69, 10.066, 7.14], [9.474, 0.897, 6.181], [2.922, 9.839, 4.321], [1.687, 3.189, 2.868], [9.517, 5.339, 0.493], [10.443, 6.349, 5.131], [2.436, 0.775, 3.809], [7.438, 10.802, 4.98], [2.437, 5.192, 9.956], [2.458, 11.298, 6.515], [10.301, 7.377, 10.811], [5.271, 4.404, 5.679], [4.956, 0.003, 5.688], [6.708, 5.831, 1.374], [2.999, 10.547, 1.687], [9.796, 0.934, 1.299], [10.084, 10.115, 0.634], [9.867, 2.473, 10.676], [9.125, 7.393, 8.133], [1.676, 1.044, 8.573], [4.218, 0.294, 8.487], [5.68, 1.537, 10.596], [4.609, 8.196, 2.369], [11.102, 1.859, 3.501], [2.158, 7.994, 1.931], [7.951, 0.562, 11.012], [1.498, 3.764, 7.835], [0.996, 0.914, 1.084], [2.675, 7.292, 8.276], [4.661, 2.315, 3.764], [7.49, 6.701, 10.501], [6.808, 2.162, 5.905], [6.132, 8.411, 0.066], [0.419, 10.5, 2.515], [5.247, 3.698, 1.178], [8.191, 2.692, 8.33], [7.711, 10.626, 1.802], [9.063, 5.018, 9.221], [11.47, 11.142, 7.52], [10.818, 9.429, 9.331], [0.16, 10.837, 5.044], [6.868, 0.161, 7.735], [10.838, 2.357, 8.164], [6.865, 8.504, 8.043], [8.563, 6.136, 3.312], [7.873, 5.195, 6.057], [7.986, 1.511, 3.74], [5.498, 9.057, 5.131], [0.101, 6.958, 8.336], [3.629, 9.013, 11.038], [6.612, 5.275, 8.322], [3.867, 4.886, 7.761]]}}, "run_times": ["tight r²SCAN relaxation in our DFT code, 4 runs (100 atoms): 24 to 64 s each on 16 vCPUs (AMD EPYC).", "r²SCAN relaxations in our DFT code at a strain of each sign, 24 runs (100 atoms): 50 to 221 s each on 16 vCPUs (AMD EPYC, Intel Xeon)."]}